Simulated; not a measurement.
{"material": "amorphous P₀.₇Lu₀.₃O₂.₂ on GaN", "family": "amorphous insulators on GaN and silicon carbide", "design": {"channel": "GaN", "host": "P", "guest": "Lu", "share": 0.3, "nitrogen": 0}, "what": "one cell of amorphous P₀.₇Lu₀.₃O₂.₂", "formula": "Lu10O75P24", "method": "Quenched from the melt with the learned potential PET-MAD, which also gave the vibrations, and relaxed with its cell in r²SCAN (our DFT code). The gap with vibrations is from one snapshot, so its difference from the gap at rest is noisy. A gap is at Γ. It passes over one filled level for every 20 anions, and up to as many empty ones that are spread over fewer than ten atoms. The optical permittivity is from r²SCAN in VASP.", "check_against_measurements": {"summary": "Barriers for holes were compared with 18 photoemission values from three groups, mostly of simple oxides on GaN. A change of insulator within one group's values was 0.63 eV off, against 1.03 eV for predicting no change, but among the metal oxides alone it was hardly better than predicting no change. Barriers for electrons failed the same check (1.6 eV off, no better than no change), and oxynitrides, the interface's own dipole and the other properties are unchecked.", "properties": {"barrier for holes": {"bar": "missed, with an error in a change of 0.63 eV, where 0.5 was allowed and predicting no change gives 1.03", "least_change_taken_as_resolved": "0.65 eV"}}, "failed": {"barrier for electrons": "an error in a change of 1.63 eV, against a bar of 0.50 and 1.60 for predicting no change"}}, "known_limit": "Against 12 measured cases on GaN and SiC, ten of this method's conduction edges were within about 0.8 eV, as often high as low. MgO's was about 3 eV too low, and that of an oxide of Al and Ti 1.5 eV too high. So a change in the barrier for electrons between insulators was no better than predicting none.", "caveats": ["By our own rule, a cell is partly crystallised if its cations' strongest Bragg peak is over half a perfect crystal's. Glassy ones have 0.15 to 0.4 of it, and some lie between.", "The hybrid's gaps of these glasses can miss those of real films by about 2 eV either way. Silica's is 9.9 eV against a measured 8.9 (Afanas'ev and Stesmans, 2000), and MgO's barriers on GaN are 2.3 eV for holes and 0.1 for electrons, against a measured 1.2 and 2.8 (Supardan and colleagues, 2019)."], "quench_ps": 13.8, "partly_crystallised": false, "density_g_cm3": 3.092, "optical_permittivity_zz": 2.031, "gap_ev": {"r2scan": 5.915, "hse06": 6.994, "dielectric_dependent_pbe0": 10.217, "dielectric_dependent_pbe0_with_vibrations": 9.927}, "cations": {"Lu": {"anions_around": 6.3, "median_bond_angstrom": 2.222}, "P": {"anions_around": 4.0, "median_bond_angstrom": 1.53}}, "largest_force_left_ev_angstrom": 0.041, "structure_from_learned_potential": {"lattice_angstrom": [[12.463, 0.0, 0.0], [0.0, 12.463, 0.0], [0.0, 0.0, 12.463]], "sites_fractional": [["Lu", 0.1862, 0.5995, 0.332], ["O", 0.5083, 0.0229, 0.5682], ["P", 0.6509, 0.0822, 0.9964], ["O", 0.6306, 0.1693, 0.2409], ["O", 0.3142, 0.095, 0.0959], ["O", 0.1012, 0.9718, 0.3983], ["O", 0.9498, 0.5178, 0.2097], ["O", 0.9203, 0.7035, 0.149], ["O", 0.7602, 0.057, 0.0989], ["Lu", 0.0431, 0.8267, 0.4862], ["O", 0.1867, 0.0759, 0.258], ["O", 0.4449, 0.4639, 0.7267], ["O", 0.7493, 0.4439, 0.8405], ["O", 0.3082, 0.9784, 0.6711], ["Lu", 0.6489, 0.5301, 0.3092], ["P", 0.133, 0.4662, 0.5708], ["O", 0.0101, 0.2205, 0.6823], ["O", 0.942, 0.2007, 0.1199], ["P", 0.0252, 0.6309, 0.6847], ["P", 0.6226, 0.0499, 0.5483], ["O", 0.9999, 0.6912, 0.5854], ["O", 0.8506, 0.0093, 0.6841], ["O", 0.6695, 0.1411, 0.6096], ["O", 0.1135, 0.721, 0.9175], ["O", 0.1414, 0.6652, 0.7253], ["O", 0.0664, 0.1652, 0.498], ["O", 0.4305, 0.2606, 0.6875], ["P", 0.2873, 0.7963, 0.3449], ["O", 0.1167, 0.5177, 0.4635], ["O", 0.6366, 0.0734, 0.4204], ["O", 0.8597, 0.0407, 0.2717], ["O", 0.6768, 0.3913, 0.1848], ["O", 0.5451, 0.532, 0.1647], ["O", 0.2743, 0.0805, 0.4434], ["P", 0.1939, 0.7259, 0.8299], ["P", 0.915, 0.6334, 0.2575], ["P", 0.7827, 0.3248, 0.414], ["O", 0.8852, 0.875, 0.5274], ["O", 0.665, 0.2036, 0.0105], ["O", 0.5002, 0.3401, 0.0974], ["O", 0.7994, 0.5771, 0.9752], ["P", 0.0491, 0.4917, 0.1309], ["O", 0.3464, 0.5795, 0.3884], ["P", 0.5976, 0.0689, 0.3028], ["O", 0.8664, 0.2803, 0.492], ["O", 0.2098, 0.8455, 0.7933], ["O", 0.7006, 0.9489, 0.5578], ["O", 0.6688, 0.9697, 0.257], ["O", 0.1509, 0.5165, 0.189], ["P", 0.5808, 0.4284, 0.114], ["Lu", 0.7735, 0.2503, 0.1341], ["O", 0.763, 0.3621, 0.6572], ["O", 0.8512, 0.0714, 0.5005], ["P", 0.2471, 0.1541, 0.1761], ["Lu", 0.9465, 0.6679, 0.9455], ["O", 0.8159, 0.2667, 0.3092], ["O", 0.8198, 0.3798, 0.0222], ["P", 0.4378, 0.6503, 0.4288], ["P", 0.7219, 0.3423, 0.7678], ["O", 0.5427, 0.6456, 0.3697], ["P", 0.2094, 0.0158, 0.3678], ["O", 0.539, 0.4133, 0.3835], ["O", 0.9264, 0.829, 0.0061], ["P", 0.7565, 0.4647, 0.9657], ["P", 0.2496, 0.8732, 0.6688], ["O", 0.688, 0.0244, 0.9023], ["O", 0.3959, 0.7746, 0.4051], ["O", 0.0016, 0.6724, 0.3323], ["P", 0.829, 0.9724, 0.5717], ["Lu", 0.4679, 0.1745, 0.1467], ["O", 0.032, 0.5446, 0.0258], ["O", 0.7718, 0.4435, 0.4023], ["Lu", 0.3638, 0.1261, 0.5885], ["O", 0.4538, 0.6372, 0.5479], ["O", 0.2104, 0.1965, 0.6371], ["O", 0.1943, 0.7604, 0.4185], ["P", 0.0398, 0.2539, 0.1634], ["Lu", 0.3519, 0.6046, 0.6793], ["O", 0.6686, 0.2789, 0.4502], ["Lu", 0.8395, 0.1899, 0.6546], ["P", 0.0989, 0.2224, 0.6], ["P", 0.7803, 0.9889, 0.1996], ["O", 0.0425, 0.369, 0.1091], ["O", 0.1052, 0.3474, 0.5583], ["O", 0.1445, 0.2011, 0.1144], ["O", 0.0432, 0.5085, 0.6538], ["P", 0.9308, 0.833, 0.1267], ["O", 0.7692, 0.2407, 0.8112], ["O", 0.9478, 0.6359, 0.7763], ["P", 0.4965, 0.3604, 0.6927], ["O", 0.3149, 0.775, 0.6396], ["O", 0.5941, 0.3398, 0.7726], ["O", 0.471, 0.2359, 0.4685], ["O", 0.8124, 0.8717, 0.1675], ["Lu", 0.9437, 0.1544, 0.382], ["O", 0.2863, 0.9201, 0.328], ["O", 0.2406, 0.4887, 0.6201], ["O", 0.6333, 0.4578, 0.9984], ["O", 0.2987, 0.6669, 0.8383], ["O", 0.0159, 0.882, 0.19], ["O", 0.801, 0.628, 0.2908], ["O", 0.0485, 0.2594, 0.2827], ["P", 0.5498, 0.3259, 0.4651], ["O", 0.2746, 0.7332, 0.2439], ["O", 0.3139, 0.2362, 0.2323], ["O", 0.5525, 0.3839, 0.5798], ["O", 0.5483, 0.0513, 0.054], ["O", 0.4813, 0.0506, 0.2842], ["O", 0.1435, 0.8805, 0.608]]}, "structure_after_r2scan": {"lattice_angstrom": [[12.125, -0.254, 0.186], [-0.254, 12.431, -0.098], [0.186, -0.098, 13.169]], "sites_fractional": [["Lu", 0.1734, 0.5962, 0.333], ["O", 0.4951, 0.0191, 0.5512], ["P", 0.6582, 0.0477, 0.0185], ["O", 0.632, 0.1551, 0.2417], ["O", 0.3089, 0.0701, 0.119], ["O", 0.0932, 0.9731, 0.4138], ["O", 0.9442, 0.5077, 0.1862], ["O", 0.9363, 0.6992, 0.1437], ["O", 0.7689, 0.0428, 0.1126], ["Lu", 0.0474, 0.8334, 0.514], ["O", 0.1796, 0.0845, 0.2801], ["O", 0.4471, 0.482, 0.7063], ["O", 0.7559, 0.4313, 0.8533], ["O", 0.3148, 0.9999, 0.6864], ["Lu", 0.6391, 0.5265, 0.3007], ["P", 0.1309, 0.4856, 0.5712], ["O", 0.0009, 0.2269, 0.6591], ["O", 0.9457, 0.195, 0.1307], ["P", 0.0226, 0.6369, 0.6984], ["P", 0.6132, 0.0496, 0.5335], ["O", 0.9899, 0.702, 0.6113], ["O", 0.8334, 0.0216, 0.673], ["O", 0.6579, 0.1456, 0.5907], ["O", 0.126, 0.7252, 0.9154], ["O", 0.1436, 0.6776, 0.7286], ["O", 0.0727, 0.1885, 0.4817], ["O", 0.428, 0.2748, 0.6846], ["P", 0.2766, 0.7995, 0.3471], ["O", 0.1028, 0.5355, 0.4731], ["O", 0.6342, 0.0717, 0.4133], ["O", 0.8671, 0.0344, 0.277], ["O", 0.6733, 0.3796, 0.1842], ["O", 0.5365, 0.5133, 0.1649], ["O", 0.2769, 0.0767, 0.451], ["P", 0.2038, 0.7347, 0.8265], ["P", 0.9139, 0.6213, 0.2389], ["P", 0.7788, 0.3288, 0.4038], ["O", 0.8812, 0.88, 0.5332], ["O", 0.6526, 0.1716, 0.0323], ["O", 0.4973, 0.3189, 0.0973], ["O", 0.8144, 0.5565, 0.987], ["P", 0.0583, 0.4864, 0.1236], ["O", 0.339, 0.5851, 0.3839], ["P", 0.5957, 0.0558, 0.3029], ["O", 0.858, 0.2893, 0.4823], ["O", 0.2183, 0.8563, 0.7954], ["O", 0.692, 0.9518, 0.546], ["O", 0.6715, 0.9574, 0.2641], ["O", 0.1517, 0.514, 0.1917], ["P", 0.5773, 0.4117, 0.116], ["Lu", 0.7726, 0.2389, 0.1408], ["O", 0.7772, 0.3756, 0.669], ["O", 0.8545, 0.0755, 0.4973], ["P", 0.2513, 0.1447, 0.1915], ["Lu", 0.9596, 0.6611, 0.9535], ["O", 0.8144, 0.2647, 0.3074], ["O", 0.8183, 0.3556, 0.0205], ["P", 0.4342, 0.6598, 0.4167], ["P", 0.7201, 0.3466, 0.7676], ["O", 0.5406, 0.6528, 0.3556], ["P", 0.2048, 0.0179, 0.3787], ["O", 0.5295, 0.422, 0.3942], ["O", 0.9241, 0.8217, 0.0096], ["P", 0.7619, 0.446, 0.9726], ["P", 0.2588, 0.8906, 0.6792], ["O", 0.7053, 0.9977, 0.9281], ["O", 0.3921, 0.7826, 0.3937], ["O", 0.9966, 0.6502, 0.3178], ["P", 0.8227, 0.9793, 0.5665], ["Lu", 0.478, 0.1481, 0.1408], ["O", 0.0546, 0.54, 0.0238], ["O", 0.7697, 0.4467, 0.3878], ["Lu", 0.362, 0.1371, 0.5886], ["O", 0.4527, 0.6548, 0.5292], ["O", 0.2061, 0.2061, 0.6249], ["O", 0.1853, 0.7633, 0.4252], ["P", 0.0464, 0.2548, 0.1674], ["Lu", 0.3635, 0.6275, 0.6674], ["O", 0.6591, 0.2825, 0.4389], ["Lu", 0.8269, 0.1999, 0.6402], ["P", 0.0977, 0.2367, 0.5851], ["P", 0.7879, 0.9776, 0.2089], ["O", 0.0552, 0.3619, 0.1022], ["O", 0.1125, 0.3642, 0.56], ["O", 0.1536, 0.1956, 0.1307], ["O", 0.0422, 0.5176, 0.6589], ["P", 0.9389, 0.8299, 0.1225], ["O", 0.7425, 0.2332, 0.7942], ["O", 0.9497, 0.6314, 0.7919], ["P", 0.4979, 0.3762, 0.6838], ["O", 0.3272, 0.7982, 0.6418], ["O", 0.5916, 0.3672, 0.7647], ["O", 0.4591, 0.2439, 0.4755], ["O", 0.8195, 0.861, 0.1757], ["Lu", 0.9441, 0.1621, 0.3789], ["O", 0.2745, 0.9228, 0.3291], ["O", 0.243, 0.5177, 0.6091], ["O", 0.6353, 0.4436, 0.0068], ["O", 0.3112, 0.6796, 0.8243], ["O", 0.0289, 0.8888, 0.1719], ["O", 0.7938, 0.6196, 0.2635], ["O", 0.0491, 0.2762, 0.2792], ["P", 0.5441, 0.3333, 0.4673], ["O", 0.257, 0.735, 0.2525], ["O", 0.3317, 0.226, 0.2339], ["O", 0.5636, 0.3874, 0.577], ["O", 0.555, 0.0042, 0.0742], ["O", 0.4774, 0.032, 0.2856], ["O", 0.1503, 0.8946, 0.6231]]}, "run_times": ["r²SCAN and HSE06 on the channel's crystal in our DFT code (4 atoms): 11 s on 16 vCPUs (Intel Xeon).", "melt, quench and vibrations of the glass with PET-MAD, 6 runs (109 atoms): 2,898 to 3,067 s each on 4 vCPUs (AMD EPYC).", "r²SCAN relaxation of the glass in our DFT code, 6 runs (109 atoms): 310 to 985 s each on 16 vCPUs (Intel Xeon).", "levels of the glass in our DFT code, once with HSE06 and twice with dielectric-dependent PBE0, 6 runs (109 atoms): 480 to 812 s each on 16 vCPUs (Intel Xeon).", "melt and quench of the insulator on the channel with PET-MAD, 10 runs (292 atoms): 722 to 2,071 s each on 16 vCPUs (AMD EPYC, Intel Xeon).", "r²SCAN relaxation of the stack in our DFT code, 10 runs (382 atoms): 522 to 1,397 s each on 16 vCPUs (Intel Xeon)."]}